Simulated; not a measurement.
{"formula": "V3Si0.75Ir0.25", "space_group": "Pm-3n", "property": "random alloy", "of": {"alloy": "V3Si1-xIrx", "x": 0.25}, "method": {"name": "r²SCAN on a special quasirandom cell of 64 atoms, at 0 K and without the entropy of mixing", "program": "The DFT code, and icet 4.0 for the arrangement", "known_error": "We have no test on such alloys, and in our tests on eight alloys of two metals, the mixing energy missed the measured or fitted one by 17 meV per atom on average, and by 48 in Cu–Au."}, "notes": ["The cell holds only 4 Ir atoms, so it is a rough stand-in for a random alloy.", "The distances are means over each shared site's 12 nearest atoms."], "values": {"mixing_energy_meV_per_atom": 0.2, "interaction_parameter_eV_per_shared_site": 0.004, "formation_energy_eV_per_atom": -0.522, "net_spin_moment_μB_per_atom": 0.0, "density_g_per_cm3": 7.12, "volume_Å3_per_atom": 12.94, "volume_above_vegards_law_percent": -0.1, "mean_nearest_neighbour_distances_Å": {"V–Si": 2.62, "V–Ir": 2.64}}, "structure": {"cell": {"a": 4.696}, "sites": [["V", "6c", 0.25, 0, 0.5], [{"Si": 0.75, "Ir": 0.25}, "2a", 0, 0, 0]], "relaxed_in": "r²SCAN", "starting_structure": "one between the relaxed V3Si and V3Ir, both begun in the structure of V3Si, which is a measured one from the Crystallography Open Database"}, "ground_state": {"method": "r²SCAN", "program": "dft", "energy_above_hull_meV_per_atom": 0}, "notes_on_the_results": {"notes": ["The mixing energy takes the end members on the cell's own k-points, and would be 0.2 meV per atom with them on their usual meshes. In our tests on small cells of metals, the k-points left errors of up to 4 meV per atom in the mixing energy.", "The cell's spins were started in the ferromagnetic order that was found for V3Si. No other start was tried, so a lower state may exist, and a real alloy's spins may be disordered. The mixing energy is taken from each end member's own lowest state, which for V3Ir has no moments.", "The cell ended with next to no moment.", "The structure is the supercell's average, in V3Si's symmetry, and the atoms lie up to 0.06 Å from its sites. A learned potential took the relaxation's first steps, and DFT finished it.", "The formation energy is relative to bcc V, diamond Si and fcc Ir.", "Another structure of this formula, one from Alexandria in space group Pmmm, lies 3 meV per atom above the crystal, which counts as a tie, and has nearly the same volume."]}, "run_times": {"this_property": ["r²SCAN single point, 11 runs (8 atoms): from 5 s (500 k-points, light settings) to 45 s (500 k-points, spin-polarised, light settings) on 4 vCPUs, summing to 2.8 min.", "r²SCAN single point, 3 runs (16 atoms, spin-polarised, light settings): from 6 s (6×6×6 k-mesh) to 16 s (250 k-points) on 16 vCPUs (AMD EPYC), summing to 32 s.", "r²SCAN relaxation (8 atoms, 500 k-points, spin-polarised, 4 steps): 4 s on 16 vCPUs (AMD EPYC).", "r²SCAN single point with band energies, 2 runs (8 atoms, 864 k-points, bands at 85 k-points, spin-polarised): 16 to 19 s each on 4 vCPUs (AMD EPYC).", "The learned potential PET-OMat, first guess at the structure, which DFT may not use (8 atoms): 9 s on 4 vCPUs (AMD EPYC).", "r²SCAN single point, 8 runs (8 atoms): from 5 s (500 k-points, light settings) to 17 s (500 k-points, spin-polarised, light settings) on 4 vCPUs (AMD EPYC), summing to 71 s.", "r²SCAN single point, 6 runs: from 14 s (16 atoms, 6×6×6 k-mesh, spin-polarised, light settings) to 2.4 min (64 atoms, 150 k-points) on 16 vCPUs (AMD EPYC), summing to 4.7 min.", "r²SCAN relaxation (8 atoms, 500 k-points, 5 steps): 11 s on 4 vCPUs (AMD EPYC).", "r²SCAN relaxation, 2 runs (64 atoms, 4×4×4 k-mesh, spin-polarised, 5 steps): 8.6 to 11 min each on 16 vCPUs (AMD EPYC).", "r²SCAN single point with band energies, 2 runs (8 atoms, 500 k-points, bands at 85 k-points): 9 to 12 s each on 4 vCPUs (AMD EPYC).", "The learned potential PET-OMat, relaxations of the shaken end members, with the choice of their supercell (64 atoms): 21 s on 4 vCPUs (AMD EPYC).", "icet and the learned potential PET-OMat, search for a special quasirandom structure, and its relaxation to start DFT from (64 atoms): 23 s on 4 vCPUs (AMD EPYC).", "Together these used 6.9 vCPU-hours.", "Its runs, timed or not, include those on its pure end members."]}}